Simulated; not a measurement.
{"series": "CH2C(O)CC(CH)O* → CH2C(O)CCO* + CH* on Ir(211)", "what_changes": "the layer that covers the face", "about": "These values are gathered from the members' own records, and the series may have further members that aren't given here. A pair of members is compared in the methods that have both. The methods disagree on it if two put it in opposite orders, each by more than any stated margin, and it's otherwise too close to tell if one is within that margin. Signs are counted likewise. A percentage is null where the mean size is within the margin. Agreement between methods doesn't show that they're right.", "quantities": [{"quantity": "the top above the reactants, in eV", "methods_and_checks": ["Plane-wave PAW DFT. rev-vdW-DF2 made the structures and vibrations, from starts that learned potentials proposed, and r²SCAN+rVV10, optB88-vdW and RPBE are single points on those structures. optB88-vdW is close kin to rev-vdW-DF2, so their agreement shows little. RPBE has no dispersion, so it binds large fragments too weakly, to the slab and to each other. A star marks what is adsorbed. Energies are electronic, with no zero-point energy unless they say so. PET-MAD ran with D3 dispersion. A covered cell keeps its whole layer, and no barrier to getting through that is counted. Against 15 barriers of small molecules on Ru, Rh, Ir and NiAl, derived from measurements (three are those of functionals that match molecular beams, one of them RPBE), the mean absolute error was 0.41 eV (46% of the mean size) in rev-vdW-DF2, 0.50 (55%) in r²SCAN+rVV10, 0.35 (39%) in optB88-vdW and 0.16 (18%) in RPBE. On average rev-vdW-DF2 put the 7 from the gas 0.56 eV (77%) too low, the 5 splittings on the surface 0.29 eV (31%) too low and the 3 recombinations 0.28 eV (22%) too high. In rev-vdW-DF2, 29 differences between them of over 0.2 eV (0.87 on average) were 58% off, and 86% had the right sign. So rev-vdW-DF2 missed our pass mark (0.2 eV and 25%, with differences under 50% off and 85% right in sign). RPBE met it. Trends between faces are barely tested. No measured case had a halogen, a precursor or a large ligand, or was on Mo or a silicide. That check is of clean faces. Among spectators only two values were checked, water's binding among O on Ru and CO's barrier to burning among O on Rh (with 0.44 of a layer, against the measured 0.5), and the mean absolute error was 0.18 eV (20% of the mean size) in rev-vdW-DF2, 0.33 (37%) in r²SCAN+rVV10, 0.18 (21%) in optB88-vdW and 0.27 (30%) in RPBE. These are too few for a pass."], "members": [{"member": "none", "rev-vdW-DF2": 1.33, "r²SCAN+rVV10": 1.38, "optB88-vdW": 1.35, "RPBE": 1.31}, {"member": "O*, 4 in the cell, or 3.7 a nm²", "rev-vdW-DF2": 1.43, "r²SCAN+rVV10": 1.6, "optB88-vdW": 1.37, "RPBE": 1.16}], "agreement": {"margin": 0.05, "all methods but RPBE": {"on_each_member's_sign": {"agree": 2, "disagree": 0}, "on_each_pair's_order": {"agree": 0, "disagree": 0, "too_close_to_tell": 1}}, "all methods": {"on_each_member's_sign": {"agree": 2, "disagree": 0}, "on_each_pair's_order": {"agree": 0, "disagree": 1}}, "r²SCAN+rVV10 against rev-vdW-DF2": {"on_each_member's_sign": {"agree": 2, "disagree": 0}, "on_each_pair's_order": {"agree": 1, "disagree": 0}, "mean_difference": 0.11, "mean_absolute_difference_as_percent_of_the_mean_size": 8.0, "mean_absolute_difference_in_changes_between_members_as_percent_of_their_mean_size": 120.0}, "optB88-vdW against rev-vdW-DF2": {"on_each_member's_sign": {"agree": 2, "disagree": 0}, "on_each_pair's_order": {"agree": 0, "disagree": 0, "too_close_to_tell": 1}, "mean_difference": -0.02, "mean_absolute_difference_as_percent_of_the_mean_size": 2.9, "mean_absolute_difference_in_changes_between_members_as_percent_of_their_mean_size": 80.0}, "RPBE against rev-vdW-DF2": {"on_each_member's_sign": {"agree": 2, "disagree": 0}, "on_each_pair's_order": {"agree": 0, "disagree": 1}, "mean_difference": -0.145, "mean_absolute_difference_as_percent_of_the_mean_size": 10.5, "mean_absolute_difference_in_changes_between_members_as_percent_of_their_mean_size": 250.0}}}]}